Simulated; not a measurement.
{"material": "amorphous Si₇₂H₂₂N₆ at 1.981 g/cm³", "nominal_atomic_percent": {"H": 22.0, "N": 6.0, "Si": 72.0}, "how_its_cells_were_made": "Learned potentials (NEPs) cooled 6 melts of about 118 atoms (starting temperature 2100 to 2300 K) at 4.7 to 20 K/ps, at the stated density. Of several coolings of each, the amorphous one of lowest energy was annealed by the learned potential PET-MAD. The amorphous ones were 6 from NEP89. VASP, in r²SCAN+rVV10 without spin, then relaxed each glass's atoms at 0 K. Springs hindered gas molecules from forming while it was hot. The density is an input. So fast a quench leaves far more dangling bonds than a real film has, and the composition may really crystallise or unmix.", "cell": "Number 6 of 6. One cell's values scatter about the glass's.", "atoms_in_the_cell": {"H": 27, "N": 7, "Si": 86}, "structure": {"method": "A learned potential's quench, last relaxed in r²SCAN+rVV10 by our DFT code.", "cubic_cell_side_angstrom": 12.866, "positions_angstrom": {"H": [[2.83, 4.6, 5.85], [12.6, 2.71, 7.99], [12.66, 7.14, 8.82], [9.8, 8.05, 8.76], [2.45, 6.31, 10.43], [10.62, 4.03, 11.03], [8.63, 3.22, 7.83], [9.58, 11.8, 9.83], [3.73, 10.18, 10.41], [9.78, 5.13, 6.96], [7.72, 0.98, 11.78], [1.06, 7.05, 6.01], [6.61, 2.84, 0.75], [1.57, 10.73, 11.41], [12.35, 6.09, 11.08], [1.15, 7.92, 9.38], [1.74, 3.51, 10.83], [12.31, 12.71, 6.39], [8.98, 1.23, 9.79], [11.77, 10.3, 10.9], [1.58, 12.59, 8.43], [12.77, 8.94, 7.16], [12.18, 10.5, 6.98], [11.98, 5.96, 7.19], [2.02, 9.74, 6.3], [9.84, 5.11, 9.17], [2.38, 0.55, 11.99]], "N": [[6.08, 4.3, 11.64], [4.49, 6.71, 12.08], [0.68, 7.56, 8.55], [12.27, 9.59, 6.56], [10.69, 10.73, 4.7], [2.24, 3.24, 11.67], [4.37, 1.96, 12.83]], "Si": [[4.58, 7.08, 5.13], [3.75, 0.2, 6.15], [8.48, 10.91, 9.32], [8.6, 0.39, 0.44], [9.55, 1.01, 3.91], [5.79, 11.35, 3.66], [7.92, 3.7, 2.71], [0.96, 2.65, 7.13], [4.72, 1.99, 5.02], [10.14, 7.8, 5.16], [7.2, 11.42, 0.15], [1.29, 7.28, 2.42], [5.71, 5.94, 11.11], [8.5, 6.62, 3.98], [10.96, 9.15, 11.41], [11.04, 2.63, 0.89], [3.95, 4.54, 1.67], [2.13, 4.42, 0.08], [10.85, 0.48, 12.69], [3.67, 2.66, 3.05], [8.22, 0.71, 5.84], [6.89, 8.14, 4.88], [5.1, 9.58, 10.23], [5.04, 6.0, 8.88], [9.19, 6.1, 0.04], [11.04, 7.07, 1.07], [0.71, 9.38, 3.33], [7.99, 11.38, 7.0], [9.71, 3.92, 12.22], [6.53, 7.89, 1.23], [10.86, 5.82, 6.22], [1.77, 10.17, 12.77], [7.74, 5.93, 1.83], [3.14, 1.78, 11.62], [7.66, 9.99, 3.63], [7.63, 3.71, 10.94], [7.05, 6.28, 7.76], [5.52, 3.34, 6.69], [0.21, 3.84, 1.32], [6.08, 5.37, 5.83], [4.5, 8.5, 2.26], [11.81, 9.41, 4.92], [8.4, 5.35, 9.42], [7.92, 4.49, 4.85], [3.49, 6.53, 2.98], [7.22, 8.57, 7.16], [2.15, 12.37, 4.59], [9.17, 8.73, 9.94], [3.96, 9.97, 0.56], [5.57, 11.76, 7.27], [4.48, 9.52, 4.33], [12.74, 0.25, 5.01], [12.39, 5.73, 2.55], [11.29, 11.59, 1.43], [6.58, 11.3, 10.7], [2.3, 4.52, 7.26], [4.09, 0.96, 1.42], [1.67, 6.8, 7.36], [5.25, 11.76, 1.39], [10.41, 9.42, 0.85], [1.96, 0.2, 2.29], [2.36, 0.89, 7.9], [2.29, 10.07, 4.87], [0.16, 2.59, 4.93], [1.33, 2.42, 2.91], [5.39, 3.42, 0.15], [9.2, 10.1, 5.38], [11.05, 12.11, 3.71], [7.82, 2.88, 6.62], [7.72, 1.37, 2.4], [5.19, 8.33, 12.22], [4.19, 3.83, 8.5], [2.77, 6.43, 11.89], [7.97, 6.98, 11.05], [0.69, 11.15, 1.68], [3.92, 1.68, 9.47], [6.45, 0.63, 4.26], [1.39, 7.9, 0.1], [7.6, 1.51, 10.25], [11.59, 4.47, 4.41], [8.14, 9.59, 1.36], [5.17, 9.44, 7.89], [5.81, 0.25, 9.34], [12.26, 7.28, 11.98], [3.87, 7.55, 7.42], [10.18, 3.13, 3.07]]}}, "density": {"method": "It's an input.", "g_per_cm3": 1.98}, "pressure": {"method": "The static pressure at that density, in r²SCAN+rVV10 by our DFT code.", "known_error": "It was within 1.5 GPa of VASP's in 19 films. It depends on the quench, and isn't a prediction of a deposited film's stress.", "gpa": 0.1}, "thermal_conductivity": {"method": "Calculated by the harmonic theory of Allen and Feldman, in r²SCAN+rVV10 without spin, by our plane-wave PAW DFT code. That relaxed the cell's atoms again at its volume, to 0.003 eV/Å, and found its force constants by perturbation theory, at 500 eV and the k-point (¼, ¼, ¼). They were interpolated to 4×4×4 wavevectors, with the long-ranged forces of the Born charges. A mode's diffusivity sums its couplings to the others by the heat flux, and we gave that sum's delta function a Gaussian's standard deviation of 1.1 meV, which is four spacings of the lower half of the modes. The modes have Bose–Einstein statistics, and the structure is frozen at every temperature. Anharmonicity, the long free paths of sound waves, any electrons' heat and a film's interfaces are left out.", "known_error": "It failed its check, and can read far too low. For 17 films of silicon nitride, silicon and carbon at room temperature, it gave a median 0.7 of the measured value, and 0.4 to 1.0 for eight in ten. It told them apart no better than one constant does. Hydrogenated silicon came out at a third of the measured value, and a bulk diamond-like carbon at under a tenth. Three carbon films read 0.8 to 1.5 at room temperature, and 0.4 to 0.9 at 100 K.", "at_300_k_w_per_m_k": 0.526, "along_x_y_and_z_at_300_k_w_per_m_k": [0.47, 0.672, 0.437], "by_temperature_w_per_m_k": {"100 K": 0.325, "150 K": 0.418, "200 K": 0.473, "250 K": 0.506, "300 K": 0.526, "400 K": 0.55, "500 K": 0.562, "600 K": 0.569}}, "dielectric_response": {"method": "Perturbation theory in r²SCAN+rVV10 by our DFT code, on a shifted 2×2×2 mesh, with the ions' part from the harmonic modes at Γ. One soft mode can dominate that part in a cell.", "known_error": "These weren't checked against measurements, and defect levels in a quenched cell's gap can inflate them. In 16 cells the electronic constant was a median 7% above that of a method in VASP, and the static one 11%.", "electronic_dielectric_constant": 12.0, "static_dielectric_constant": 14.4, "mean_born_charges_e": {"H": -0.44, "N": -2.76, "Si": 0.36}}, "run_times": ["r²SCAN+rVV10 relaxation, perturbation theory with a field and Allen–Feldman sums in our DFT code (120 atoms): 3,119 s on 16 vCPUs (AMD EPYC)."]}